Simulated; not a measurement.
{"formula": "Tl2CaO2", "space_group": "R-3m", "property": "relaxed structure and formation energy", "method": {"name": "r²SCAN+rVV10", "program": "our DFT code", "known_error": "On layered crystals in our tests, it missed measured formation enthalpies by 0.08 eV per atom and volumes by 1.9% on average. Its competing phases and elements may have used any of our builds. Put on one zero, their energies agreed within 0.13 meV per atom in nine of ten, but about one magnetic run in fifty ended in another state."}, "notes": ["A learned potential took the relaxation's first steps, and DFT finished it. No distortion of lower symmetry was looked for, except any that an order of spins or orbitals brings, so the crystal may be unstable against one.", "The values with spin–orbit coupling rest on a further run, with no atom moved. All the others leave it out. In our tests on six compounds, our DFT code and VASP differed by 0.01 eV per atom on average in the coupling's effect on the formation energy.", "The hull is built from a list of measured and predicted phases of these elements, in the same method. Most of those were relaxed by a learned potential and then loosely by DFT, which in a few left the potential's cell as it was.", "Without spin–orbit coupling, which lowers free atoms of Tl, Pb, Bi and Po, the cohesive energy is too high.", "The formation energy is relative to hcp Tl, fcc Ca and O₂ molecules.", "Our list of phases has no other structure of this formula, so none was compared.", "The gap in r²SCAN+rVV10 is typically 20 to 30% too narrow, by our tests."], "structure": {"cell": {"a": 3.451, "c": 27.499}, "sites": [["Tl", "6c", 0, 0, 0.2289], ["Ca", "3a", 0, 0, 0], ["O", "6c", 0, 0, 0.3804]], "relaxed_in": "r²SCAN+rVV10", "before_relaxation": {"source": "a guess, made by putting other elements into another crystal's structure, and relaxing or resizing it with learned potentials", "space_group": "R-3m", "cell": {"a": 3.48, "c": 28.004}, "sites": [["Tl", "6c", 0, 0, 0.231], ["Ca", "3a", 0, 0, 0], ["O", "6c", 0, 0, 0.3798]]}}, "values": {"formation_energy_eV_per_atom": -1.742, "energy_above_hull_meV_per_atom": 0, "cohesive_energy_eV_per_atom": 4.27, "band_gap_eV": 1.98, "gap_is_direct": true, "least_direct_gap_eV": 1.98, "density_g_per_cm3": 8.45, "volume_Å3_per_atom": 18.91, "magnetic_order": "none", "formation_energy_with_spin_orbit_eV_per_atom": -1.696, "band_gap_with_spin_orbit_eV": 1.93, "least_direct_gap_with_spin_orbit_eV": 1.93, "dimensions_of_bonding": 2, "is_polar": false, "nearest_neighbours_Å": {"Ca–O": 2.38, "Tl–O": 2.54}, "neighbours": {"Tl": "3 O at 2.54 Å [TlO₃ trigonal pyramid]", "Ca": "6 O at 2.38 Å [CaO₆ octahedron, angles 87 to 93°]", "O": "3 Ca at 2.38 Å and 3 Tl at 2.54 Å"}, "shortest_distances_of_other_pairs_Å": {"Tl–Tl": 3.45, "Ca–Ca": 3.45, "Tl–Ca": 3.5}, "lowest_mixture_of_other_formulas": [{"formula": "Tl2O", "space_group": "R-3m", "share_of_atoms": 0.6, "formation_energy_eV_per_atom": -0.68, "structure_is_from": "the Materials Project"}, {"formula": "CaO", "space_group": "Fm-3m", "share_of_atoms": 0.4, "formation_energy_eV_per_atom": -3.28, "structure_is_from": "the Materials Project"}], "energy_above_that_mixture_meV_per_atom": -21}, "notes_on_the_results": {"notes": ["Through its 3 O, Tl shares edges with 3 Ca, and corners with 6 Tl (Tl–O–Tl 85°) and 3 Ca. Through its 6 O, Ca shares edges with 6 Tl and 6 Ca, and corners with 6 Tl.", "The strongest bonds, judged by their lengths, form layers, and the shortest contact between those is Tl–Tl at 3.96 Å.", "The relaxed crystal is itself among the listed phases, one built by analogy with a form of Tl₂SrO₂.", "No moments survive from a start with parallel spins.", "The band gap is direct, at the zone-boundary point k = (0.5, 0, 0.5). The valence bands are as high at a point near k = (0.45, 0, 0.95), to within 0.01 eV. Here k is in the reciprocal axes of the conventional cell."]}, "run_times": {"relaxation_and_ground_state": ["The learned potential PET-MAD, first guess at the structure, which DFT may not use (5 atoms): 12 s on 4 vCPUs (Intel Xeon).", "Our DFT code, r²SCAN+rVV10 single point, 2 runs (5 atoms, 100 k-points): 3 s and 4 s (spin-polarised) on 4 vCPUs (AMD EPYC).", "Our DFT code, r²SCAN+rVV10 relaxation, 2 runs (5 atoms): 5 s (100 k-points, 7 steps) and 6 s (432 k-points, 4 steps) on 4 vCPUs (AMD EPYC).", "Our DFT code, r²SCAN+rVV10 single point with band energies, 3 runs (5 atoms, 98 k-points): from 3 s (bands at 19 k-points) to 4 s (bands at 90 k-points) on 4 vCPUs (AMD EPYC), summing to 10 s.", "Our DFT code, r²SCAN+rVV10+SOC single point with band energies (5 atoms, 100 k-points, bands at 9 k-points): 4 s on 4 vCPUs (AMD EPYC).", "Together these used 2.9 vCPU-minutes."]}}